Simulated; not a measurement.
{"formula": "Sr2CeIrO6", "space_group": "P2_1/c", "property": "magnetic ground state among collinear orders", "method": {"name": "r²SCAN", "program": "The DFT code, and the DFT code for spin–orbit coupling, in r²SCAN's locally collinear form", "known_error": "On oxides and halides that come out as metals without a U in our tests, it told rightly whether a magnet has a net moment or is an antiferromagnet in 25 of 44, and gave moments to 32 of 38 that have no magnetic order."}, "notes": ["The moments are spins alone, and a site's is that within a sphere whose radius is about 0.4 of its atom's shortest bond. That holds only a third to three quarters of a 4d or 5d ion's spin.", "A label such as O1 counts that element's sites, in the structure's order.", "The values with spin–orbit coupling rest on a further run, with no atom moved and the spins started along c. All the others leave it out.", "r²SCAN leaves the 4f electron of trivalent Ce at the Fermi level, which can make an insulator a metal. A partly filled 4f shell has several states in r²SCAN, and a calculation can end in one that is up to 0.1 eV per atom above the lowest.", "The ground state's two gaps alone don't show whether spin–orbit coupling has inverted the bands.", "Without a U, r²SCAN can turn an insulating oxide or halide with moments into a metal.", "The magnetic orders were compared without spin–orbit coupling, which is strong on Ir, and can change which is lowest.", "r²SCAN can give a metal moments that are too large, or that the real one lacks, and can choose the wrong order."], "caution": "Some of these results are doubtful; see the notes after them.", "values": {"magnetic_order": "ferromagnetic", "kind_of_order_is_decided_in_this_method": false, "net_moment_μB_per_formula_unit": 1.0, "magnetisation_T": 0.083, "site_moments_μB": {"Ir": 0.48, "O1": 0.07, "O3": 0.06}, "spin_polarisation_at_fermi_level_percent": -100, "whole_band_gap_of_the_insulating_spin_eV": 1.11, "with_spin_orbit": {"sizes_of_spin_moments_μB": {"Ir": 0.12}, "net_spin_moment_μB_per_formula_unit": 0.22}, "without_it_on_the_same_k_points": {"sizes_of_spin_moments_μB": {"Ir": 0.49}, "net_spin_moment_μB_per_formula_unit": 1.0}, "list_of_orders": [{"order": "parallel spins", "energy_meV_per_magnetic_atom": 0}, {"order": "spins opposed in none of the Ir–Ir pairs at 5.82 Å, all at 5.84 Å and none at 5.88 Å", "energy_meV_per_magnetic_atom": 4.1}, {"order": "spins opposed in all of the Ir–Ir pairs at 5.82 Å, all at 5.84 Å and none at 5.88 Å", "energy_meV_per_magnetic_atom": 5.8}, {"order": "spins opposed in half of the Ir–Ir pairs at 5.82 Å, none at 5.84 Å and none at 5.88 Å", "energy_meV_per_magnetic_atom": 6.2}]}, "measured": ["Measured: ordered moment 0.5 μB (for Ir, 4 K, neutron powder diffraction)."], "structure": {"cell": {"a": 5.841, "b": 5.877, "c": 10.042, "beta": 124.99}, "sites": [["Sr", "4e", 0.2628, 0.0368, 0.7516], ["Ce", "2a", 0, 0, 0], ["Ir", "2d", 0.5, 0, 0.5], ["O", "4e", 0.1887, 0.0178, 0.266], ["O", "4e", 0.2668, 0.7066, 0.0411], ["O", "4e", 0.3438, 0.2293, 0.0418]], "relaxed_in": "r²SCAN", "starting_structure": "a measured one from the Crystallography Open Database"}, "ground_state": {"method": "r²SCAN", "program": "The DFT code, and the DFT code for spin–orbit coupling, in r²SCAN's locally collinear form", "energy_above_hull_meV_per_atom": 15}, "notes_on_the_results": {"notes": ["By their coarse meshes of k-points, the list's energies can be several meV off.", "The polarisation is averaged over about 0.1 eV, and is negative since it favours the minority spin.", "The magnetic order is undecided, since the lowest states are too close to rank with confidence. One of them has opposed spins and no net moment, and the values are for another.", "This is the lowest state found from ten collinear starts. The list's distances and energies, per Ir, are from rougher runs with fewer k-points, on the structure relaxed from parallel spins. With the full k-points, and relaxed only where that promised a gain, the best other state lies 3.8 meV per Ir higher. The list leaves out further states, from +7.0 up.", "It is a half-metal, with its gap in the majority spin.", "The run with the coupling has a gap of 0.22 eV, and the ground state has none without it, where one under 0.05 eV counts as none. With the coupling, single spins ended up to 55° from their starting order and axis, so its changes include that.", "With spin–orbit coupling, Ir's spin density can point many ways within each atom, and r²SCAN has no unique form for that. The run with it takes the locally collinear form, which follows the spin's direction at each point. The gap and Ir's spin can depend strongly on that choice, and on the code. The projected form, which is the DFT code's default and takes only the spin along one axis, tends to give narrower gaps, and the multicollinear form wider ones. None is known to be the most accurate.", "The integral of the spin density's size, whatever its direction, is 0.94 μB per formula unit with the coupling and 1.10 without it."]}}